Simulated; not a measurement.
{"formula": "KF", "space_group": "Fm-3m", "property": "the elastic constants, and the bulk, shear and Young's moduli, in a hybrid", "method": {"name": "small strains in a hybrid, starting from the crystal as relaxed in r²SCAN0", "program": "dft", "run_in": "r²SCAN0", "as_run": ["The DFT code strained the relaxed crystal in r²SCAN0. Its stresses are corrected for a coarse k-mesh by runs of r²SCAN."], "in_general": "The crystal is strained slightly along each independent direction, in the hybrid that relaxed it and its own magnetic order. Each cell's atoms are relaxed on a coarse k-mesh, and r²SCAN's change of stress on a fine one corrects for that, except in a magnetic or correlated insulator, or where a strain nearly closes r²SCAN's gap. The moduli are Hill's means at 0 K. The DFT code relaxes the crystal and each strained cell's atoms, and gives the stresses. Our own scripts combine them and fit the constants."}, "notes": ["The DFT code strained the relaxed crystal in r²SCAN0. Its stresses are corrected for a coarse k-mesh by runs of r²SCAN."], "structure": {"cell": {"a": 5.297}, "sites": [["K", "4a", 0, 0, 0], ["F", "4b", 0.5, 0.5, 0.5]], "relaxed_in": "r²SCAN0", "starting_structure": "a measured one from the Crystallography Open Database"}, "values": {"bulk_modulus_in_GPa": 37, "shear_modulus_in_GPa": 19, "Young's_modulus_in_GPa": 48}, "notes_on_the_results": {"notes": ["Elastic constants in GPa (atoms relaxed under strains of about 1%): C₁₁ = 79.5, C₁₂ = 15.0, C₄₄ = 12.8.", "A polycrystal, by Hill's mean: bulk modulus 36.5 GPa, shear modulus 18.8 GPa, Young's modulus 48.1 GPa, Poisson's ratio 0.28.", "Held at the hybrid's lattice and not its own, and with its atoms relaxed, r²SCAN gives a bulk modulus of 37.5 GPa and a shear modulus of 18.5 GPa."]}, "run_times": {"this_calculation": ["r²SCAN relaxation in a fixed cell for the elastic constants, 3 runs (2 atoms, 8×8×8 k-mesh, 1 step): 3 to 5 s each on 4 vCPUs (Intel Xeon), summing to 13 s.", "r²SCAN0 relaxation in a fixed cell for the elastic constants, 2 runs (2 atoms, 5×5×5 k-mesh, 1 step): 7 to 10 s each on 16 vCPUs (AMD EPYC).", "r²SCAN single point for the elastic constants, 4 runs (2 atoms): from 1 s (5×5×5 k-mesh) to 3 s (8×8×8 k-mesh) on 4 vCPUs, summing to 8 s.", "Together these used 5.9 vCPU-minutes."]}}